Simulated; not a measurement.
{"material": "NbCr₂ on AlGaN₂(000-1)", "family": "contacts to nitride semiconductors", "design": {"semiconductor": "AlGaN2", "face": "(000-1)", "contact": "NbCr2"}, "name": "NbCr₂ on AlGaN₂(000-1)", "semiconductor": "AlGaN2", "semiconductor_face": "(000-1)", "contact": "NbCr2", "contact_structure": "relaxed from COD 1524739", "contact_space_group": "Fd-3m", "spin": "none, so any magnetic order is left out", "terminating_element": null, "segregated_element": null, "method": "Periodic cells of alternating semiconductor and contact, each with two interfaces and its own orientation of the contact, which takes the strain. The learned potential PET-MAD chose each cell's endings and arrangement. Our DFT code then relaxed all but the semiconductor's middle in r²SCAN (PAW, 480 eV). A barrier joins r²SCAN's Fermi level to the bulk's HSE06 band edges through the electrostatic potential in that middle, with spin–orbit coupling in the valence edge. It is the named face's, and the interface energy is the mean of that face's and the opposite one's. The interface energy is against the bulk semiconductor and the strained contact, whose strain energy is the learned potential's, at the chemical potentials given, which are in the middle of any range that is left free, and against the pure element for any added atoms. That with no reservoir has each cell at the potentials that favour it least, of those that the two crystals allow with the difference between the two mixed elements held as given. A relaxation has settled once its forces are under 0.12 eV/Å and the next step promises under 0.03 eV, or once they are under 0.35 eV/Å and two steps have gained under 0.03 eV.", "check_against_measurements": {"summary": "This method failed its comparison with measurements on such contacts. Against published electron barriers of 13 contacts on GaN and AlN, it was 1.16 eV off (root mean square), though studies of n-type and p-type layers differ by more than that among themselves. Within one study, the difference between two contacts was 1.00 eV off, which is worse than the 0.42 eV of predicting none. AlGaN₂, BN, most compounds and interface energies are unchecked. That comparison came before the search was made to favour stoichiometric faces, and a rerun of most of its cases was still worse than predicting none. The calculated gaps of GaN and AlN are 3.15 and 5.61 eV, against a measured 3.43 (Liu et al., MRS Proceedings) and 6.02 (Physical Review B 82, 075208, 2010). So these values are this method's, and aren't known to be a real contact's.", "properties": {}}, "notes": ["across this face the ordered alloy is a stack of pure planes, and each face is tried with only three of its four endings, so which parent compound's layer the contact meets, and a surplus of up to a plane, needn't be a preference", "on this polar face the barrier is rough, as the potential's slope in the semiconductor's middle is followed in a straight line to the face", "every interface is clean and at 0 K; the search lets the outer 3 to 4 Å of each crystal mix, which for a reactive metal can take up most or all of the contact, as that may be only 11 Å thick", "the search is short and can miss the lowest arrangement, and the barriers have no image lowering or band bending", "the k-mesh is shifted to leave out the zone's centre, so states at a band's very edge aren't sampled; a negative barrier means that the Fermi level lies in the band, and its size is rough", "VASP supplied the band edges' small steps from the k-mesh to the true extrema, and the spin–orbit shift", "the two mixed elements' chemical potentials differ as the energies of formation of AlN and GaN do, or as nearly as the contact allows", "in choosing the cells, any more or less N than a stoichiometric face has was priced at whichever end of the semiconductor's range of chemical potentials favours it least", "AlGaN₂ is an ordered crystal, which stands for the alloy with equal parts", "the search could add or remove outer atoms, so the element that meets the contact needn't be the one that usually ends this face"], "caution": "Some of these results are doubtful; see the notes after them.", "electron_barrier_eV": 1.48, "hole_barrier_eV": 2.71, "hse06_band_gap_eV": 4.18, "interface_energy_J_per_m2": 1.33, "interface_energy_with_no_reservoir_J_per_m2": 1.95, "values_are": "means over the cells", "cells_without_a_result": 0, "barrier_standard_error_eV": 0.39, "barrier_standard_error_is": "from these cells' scatter", "chemical_potentials_against_the_elements_eV": {"Al": -2.6, "Ga": -0.65, "N": -0.65, "Nb": -0.04, "Cr": -0.02}, "cells": [{"contact_face": "(111)", "contact_strains_percent": [-1.7, -1.7], "area_angstrom2": 60.0, "formula": "Al28Cr40Ga28N62Nb24", "electron_barrier_eV": 1.09, "hole_barrier_eV": 3.1, "interface_energy_J_per_m2": 1.19, "rough_electron_barrier_at_the_opposite_face_eV": 1.78, "k_mesh": [4, 4, 1], "largest_force_eV_per_angstrom": 0.101, "relaxation_settled": true, "thickest_mixed_layer_angstrom": 1.6, "contact_atoms": 64, "contact_atoms_over_3.6_angstrom_from_the_semiconductors": 36, "structure_from_the_learned_potential": {"lattice_angstrom": [[6.291, 5.448, 0.0], [-7.864, 2.724, 0.0], [1.837, -0.106, 35.957]], "species": ["Cr", "Cr", "Cr", "Cr", "Cr", "Cr", "Cr", "Cr", "Cr", "Nb", "Nb", "Nb", "N", "Cr", "Cr", "Cr", "Nb", "Nb", "Nb", "N", "N", "N", "N", "N", "Cr", "Ga", "Ga", "Ga", "Ga", "N", "N", "N", "N", "N", "N", "N", "Ga", "Ga", "Ga", "Al", "Al", "Al", "Al", "Al", "Al", "Al", "N", "N", "N", "N", "N", "N", "N", "Ga", "Ga", "Ga", "Ga", "Ga", "Ga", "Ga", "N", "N", "N", "N", "N", "N", "N", "Al", "Al", "Al", "Al", "Al", "Al", "Al", "N", "N", "N", "N", "N", "N", "N", "Ga", "Ga", "Ga", "Ga", "Ga", "Ga", "Ga", "N", "N", "N", "N", "N", "N", "N", "Al", "Al", "Al", "Al", "Al", "Al", "Al", "N", "N", "N", "N", "N", "N", "N", "Ga", "Ga", "Ga", "Ga", "Ga", "Ga", "Ga", "N", "N", "N", "N", "N", "N", "N", "Al", "Al", "Al", "Al", "Al", "Al", "Al", "N", "N", "N", "N", "N", "N", "N", "Nb", "Nb", "Nb", "Cr", "Cr", "Cr", "Nb", "Nb", "Nb", "Cr", "Cr", "Cr", "Cr", "Cr", "Cr", "Cr", "Cr", "Cr", "Nb", "Nb", "Nb", "Cr", "Cr", "Cr", "Nb", "Nb", "Nb", "Cr", "Cr", "Cr", "Cr", "Cr", "Cr", "Cr", "Cr", "Cr", "Nb", "Nb", "Nb", "Cr", "Cr", "Cr", "Nb", "Nb", "Nb"], "cartesian_positions_angstrom": [[-1.056, 0.554, -13.313], [2.004, 3.291, -13.244], [2.804, 5.531, -13.258], [-4.187, 4.186, -13.251], [1.329, 1.06, -13.233], [-0.966, 6.953, -13.246], [0.488, 5.114, -13.159], [-1.818, 4.653, -13.197], [-2.652, 2.322, -13.085], [4.477, 3.76, -12.004], [-0.409, 2.752, -11.587], [-4.879, 1.949, -11.522], [-2.54, 2.306, -11.112], [1.703, 4.576, -11.006], [-7.509, 2.882, -11.148], [-2.93, 4.038, -10.957], [2.435, 2.007, -10.777], [-0.761, 5.629, -10.619], [3.927, 5.88, -10.475], [3.1, 3.808, -9.93], [-2.282, 7.193, -10.246], [0.178, 3.827, -9.956], [1.636, 6.186, -9.9], [-6.224, 3.182, -9.884], [-3.127, 5.703, -9.457], [-3.141, 3.582, -8.104], [-0.018, 3.638, -8.028], [1.586, 6.361, -7.972], [-6.274, 3.55, -7.953], [3.136, 5.488, -7.223], [-3.201, 5.47, -7.343], [-1.571, 2.751, -7.314], [1.514, 2.671, -7.319], [0.057, 5.422, -7.24], [-4.678, 2.711, -7.299], [-7.852, 2.727, -7.246], [3.015, 3.703, -7.787], [-1.547, 0.921, -7.953], [-1.487, 6.358, -7.804], [-4.701, 2.723, -5.392], [-3.156, 5.439, -5.399], [-1.572, 2.737, -5.399], [0.021, 5.438, -5.348], [0.004, 0.006, -5.352], [1.55, 2.702, -5.383], [3.147, 5.466, -5.337], [-6.279, 3.623, -4.819], [3.133, 3.624, -4.844], [-3.14, 3.638, -4.83], [-1.58, 6.346, -4.837], [-1.567, 0.922, -4.813], [0.0, 3.623, -4.815], [1.575, 6.365, -4.8], [-6.291, 3.632, -2.846], [3.145, 3.632, -2.846], [-3.145, 3.632, -2.846], [-1.573, 6.356, -2.846], [-1.573, 0.908, -2.846], [0.0, 3.632, -2.846], [1.573, 6.356, -2.846], [-4.718, 2.724, -2.178], [-3.145, 5.448, -2.178], [-1.573, 2.724, -2.178], [0.0, 5.448, -2.178], [0.0, 0.0, -2.178], [1.573, 2.724, -2.178], [3.145, 5.448, -2.178], [-4.718, 2.724, -0.286], [-3.145, 5.448, -0.286], [-1.573, 2.724, -0.286], [0.0, 5.448, -0.286], [0.0, 0.0, -0.286], [1.573, 2.724, -0.286], [3.145, 5.448, -0.286], [-6.291, 3.632, 0.286], [3.145, 3.632, 0.286], [-3.145, 3.632, 0.286], [-1.573, 6.356, 0.286], [-1.573, 0.908, 0.286], [0.0, 3.632, 0.286], [1.573, 6.356, 0.286], [-6.291, 3.632, 2.252], [3.145, 3.632, 2.252], [-3.145, 3.632, 2.252], [-1.573, 6.356, 2.252], [-1.573, 0.908, 2.252], [0.0, 3.632, 2.252], [1.573, 6.356, 2.252], [-4.718, 2.724, 2.919], [-3.145, 5.448, 2.919], [-1.573, 2.724, 2.919], [0.0, 5.448, 2.919], [0.0, 0.0, 2.919], [1.573, 2.724, 2.919], [3.145, 5.448, 2.919], [-4.714, 2.722, 4.796], [-3.134, 5.45, 4.804], [-1.575, 2.723, 4.796], [-0.005, 5.456, 4.804], [-0.002, -0.009, 4.804], [1.574, 2.725, 4.801], [3.147, 5.453, 4.796], [-6.29, 3.621, 5.379], [3.155, 3.638, 5.378], [-3.145, 3.631, 5.403], [-1.572, 6.356, 5.437], [-1.573, 0.909, 5.403], [-0.009, 3.637, 5.379], [1.574, 6.356, 5.402], [-6.296, 3.603, 7.307], [3.174, 3.644, 7.307], [-0.024, 3.653, 7.308], [1.573, 6.355, 7.344], [-1.57, 0.912, 7.345], [-3.148, 3.635, 7.346], [-1.572, 6.358, 7.417], [1.572, 2.726, 7.896], [3.145, 5.451, 8.05], [-4.717, 2.725, 8.051], [-1.574, 2.724, 8.054], [-3.173, 5.431, 8.069], [0.03, 5.435, 8.069], [-0.003, 0.035, 8.07], [1.573, 2.726, 9.685], [3.089, 5.432, 9.905], [-4.705, 2.783, 9.908], [-1.529, 2.688, 9.911], [0.045, 5.437, 9.961], [-3.178, 5.421, 9.96], [-0.009, 0.047, 9.961], [-1.571, 6.358, 10.312], [3.057, 3.619, 10.524], [-6.257, 3.717, 10.528], [0.058, 3.564, 10.53], [1.563, 6.431, 10.638], [-3.076, 3.609, 10.642], [-1.632, 0.86, 10.647], [-3.146, 1.818, 12.182], [1.58, 2.73, 12.202], [-1.566, 6.361, 12.344], [3.689, 4.387, 12.394], [-5.928, 2.817, 12.403], [-0.894, 3.732, 12.407], [1.049, 5.538, 13.077], [-3.591, 4.502, 13.076], [-0.595, 0.866, 13.08], [0.248, 3.179, 14.555], [2.63, 3.638, 14.554], [-6.024, 4.066, 14.553], [3.4, 5.895, 14.594], [-2.091, 2.719, 14.593], [-4.454, 2.275, 14.591], [-2.907, 6.808, 14.644], [-0.513, 7.277, 14.649], [-1.3, 4.976, 14.649], [1.058, 5.436, 16.1], [-3.68, 4.529, 16.099], [-0.526, 0.912, 16.099], [1.57, 2.716, 16.621], [-3.143, 1.808, 16.666], [-1.576, 6.346, 16.674], [-5.761, 2.72, 17.113], [3.66, 4.534, 17.121], [-1.048, 3.618, 17.122], [1.304, 4.077, 18.662], [-3.404, 3.172, 18.666], [-1.838, 7.708, 18.637], [0.526, 1.808, 18.657], [2.101, 6.353, 18.672], [-2.634, 5.432, 18.652], [-4.996, 4.996, 18.66], [-1.829, 1.349, 18.678], [-0.252, 5.888, 18.648], [-5.752, 2.726, 20.157], [3.646, 4.539, 20.183], [-1.045, 3.614, 20.19], [1.05, 5.445, 20.687], [-3.68, 4.539, 20.67], [-0.533, 0.899, 20.677], [1.526, 2.718, 21.253], [-3.119, 1.821, 21.273], [-1.572, 6.35, 21.127]]}, "structure_relaxed_in_r2scan": {"lattice_angstrom": [[6.291, 5.448, 0.0], [-7.864, 2.724, 0.0], [1.84, -0.074, 35.967]], "species": ["Cr", "Cr", "Cr", "Cr", "Cr", "Cr", "Cr", "Cr", "Cr", "Nb", "Nb", "Nb", "N", "Cr", "Cr", "Cr", "Nb", "Nb", "Nb", "N", "N", "N", "N", "N", "Cr", "Ga", "Ga", "Ga", "Ga", "N", "N", "N", "N", "N", "N", "N", "Ga", "Ga", "Ga", "Al", "Al", "Al", "Al", "Al", "Al", "Al", "N", "N", "N", "N", "N", "N", "N", "Ga", "Ga", "Ga", "Ga", "Ga", "Ga", "Ga", "N", "N", "N", "N", "N", "N", "N", "Al", "Al", "Al", "Al", "Al", "Al", "Al", "N", "N", "N", "N", "N", "N", "N", "Ga", "Ga", "Ga", "Ga", "Ga", "Ga", "Ga", "N", "N", "N", "N", "N", "N", "N", "Al", "Al", "Al", "Al", "Al", "Al", "Al", "N", "N", "N", "N", "N", "N", "N", "Ga", "Ga", "Ga", "Ga", "Ga", "Ga", "Ga", "N", "N", "N", "N", "N", "N", "N", "Al", "Al", "Al", "Al", "Al", "Al", "Al", "N", "N", "N", "N", "N", "N", "N", "Nb", "Nb", "Nb", "Cr", "Cr", "Cr", "Nb", "Nb", "Nb", "Cr", "Cr", "Cr", "Cr", "Cr", "Cr", "Cr", "Cr", "Cr", "Nb", "Nb", "Nb", "Cr", "Cr", "Cr", "Nb", "Nb", "Nb", "Cr", "Cr", "Cr", "Cr", "Cr", "Cr", "Cr", "Cr", "Cr", "Nb", "Nb", "Nb", "Cr", "Cr", "Cr", "Nb", "Nb", "Nb"], "cartesian_positions_angstrom": [[-1.052, 0.562, -13.331], [2.016, 3.312, -13.237], [2.817, 5.511, -13.249], [-4.166, 4.146, -13.277], [1.328, 1.031, -13.229], [-0.942, 6.926, -13.265], [0.503, 5.094, -13.142], [-1.806, 4.63, -13.212], [-2.651, 2.341, -13.084], [4.51, 3.725, -12.061], [-0.389, 2.726, -11.564], [-4.852, 1.922, -11.523], [-2.496, 2.325, -11.069], [1.725, 4.561, -10.996], [-7.511, 2.933, -11.179], [-2.938, 4.051, -10.923], [2.473, 1.993, -10.823], [-0.774, 5.626, -10.639], [3.951, 5.866, -10.537], [3.07, 3.804, -9.911], [-2.286, 7.201, -10.317], [0.104, 3.871, -9.954], [1.575, 6.189, -9.891], [-6.207, 3.194, -9.914], [-3.097, 5.731, -9.496], [-3.132, 3.602, -8.119], [-0.027, 3.646, -8.022], [1.59, 6.359, -7.969], [-6.279, 3.546, -7.968], [3.135, 5.486, -7.216], [-3.207, 5.479, -7.323], [-1.575, 2.758, -7.305], [1.516, 2.668, -7.326], [0.07, 5.415, -7.212], [-4.677, 2.719, -7.305], [-7.851, 2.722, -7.248], [3.022, 3.705, -7.786], [-1.549, 0.929, -8.022], [-1.472, 6.345, -7.826], [-4.702, 2.726, -5.405], [-3.156, 5.442, -5.402], [-1.576, 2.735, -5.412], [0.02, 5.438, -5.346], [-0.001, 0.005, -5.371], [1.548, 2.703, -5.396], [3.146, 5.468, -5.35], [-6.282, 3.625, -4.81], [3.132, 3.626, -4.824], [-3.143, 3.64, -4.815], [-1.579, 6.347, -4.815], [-1.568, 0.92, -4.8], [-0.0, 3.621, -4.8], [1.576, 6.371, -4.784], [-6.291, 3.632, -2.846], [3.145, 3.632, -2.846], [-3.145, 3.632, -2.846], [-1.573, 6.356, -2.846], [-1.573, 0.908, -2.846], [0.0, 3.632, -2.846], [1.573, 6.356, -2.846], [-4.718, 2.724, -2.178], [-3.145, 5.448, -2.178], [-1.573, 2.724, -2.178], [0.0, 5.448, -2.178], [0.0, 0.0, -2.178], [1.573, 2.724, -2.178], [3.145, 5.448, -2.178], [-4.718, 2.724, -0.286], [-3.145, 5.448, -0.286], [-1.573, 2.724, -0.286], [0.0, 5.448, -0.286], [0.0, 0.0, -0.286], [1.573, 2.724, -0.286], [3.145, 5.448, -0.286], [-6.291, 3.632, 0.286], [3.145, 3.632, 0.286], [-3.145, 3.632, 0.286], [-1.573, 6.356, 0.286], [-1.573, 0.908, 0.286], [0.0, 3.632, 0.286], [1.573, 6.356, 0.286], [-6.291, 3.632, 2.252], [3.145, 3.632, 2.252], [-3.145, 3.632, 2.252], [-1.573, 6.356, 2.252], [-1.573, 0.908, 2.252], [0.0, 3.632, 2.252], [1.573, 6.356, 2.252], [-4.718, 2.724, 2.919], [-3.145, 5.448, 2.919], [-1.573, 2.724, 2.919], [0.0, 5.448, 2.919], [0.0, 0.0, 2.919], [1.573, 2.724, 2.919], [3.145, 5.448, 2.919], [-4.717, 2.719, 4.805], [-3.137, 5.447, 4.812], [-1.579, 2.721, 4.805], [-0.008, 5.454, 4.812], [-0.006, -0.011, 4.812], [1.57, 2.722, 4.808], [3.145, 5.451, 4.805], [-6.293, 3.621, 5.37], [3.151, 3.635, 5.37], [-3.148, 3.629, 5.394], [-1.575, 6.354, 5.429], [-1.575, 0.908, 5.395], [-0.011, 3.635, 5.371], [1.572, 6.353, 5.393], [-6.299, 3.597, 7.312], [3.169, 3.641, 7.311], [-0.031, 3.646, 7.314], [1.57, 6.347, 7.352], [-1.574, 0.91, 7.356], [-3.154, 3.627, 7.354], [-1.577, 6.352, 7.427], [1.569, 2.72, 7.877], [3.144, 5.443, 8.024], [-4.726, 2.716, 8.022], [-1.578, 2.724, 8.031], [-3.176, 5.43, 8.043], [0.022, 5.428, 8.046], [-0.004, 0.025, 8.047], [1.563, 2.718, 9.685], [3.106, 5.424, 9.914], [-4.726, 2.758, 9.913], [-1.542, 2.706, 9.926], [0.056, 5.412, 9.966], [-3.206, 5.402, 9.96], [-0.012, 0.058, 9.968], [-1.579, 6.345, 10.3], [3.053, 3.62, 10.509], [-6.261, 3.706, 10.505], [0.048, 3.554, 10.51], [1.583, 6.402, 10.578], [-3.126, 3.59, 10.572], [-1.629, 0.888, 10.58], [-3.133, 1.809, 12.176], [1.581, 2.715, 12.2], [-1.576, 6.342, 12.3], [3.614, 4.314, 12.461], [-5.972, 2.882, 12.469], [-0.83, 3.673, 12.513], [1.089, 5.582, 13.072], [-3.581, 4.458, 13.097], [-0.625, 0.871, 13.094], [0.231, 3.207, 14.525], [2.667, 3.666, 14.525], [-6.018, 4.048, 14.54], [3.414, 5.926, 14.607], [-2.105, 2.719, 14.626], [-4.439, 2.276, 14.6], [-2.899, 6.798, 14.653], [-0.528, 7.292, 14.65], [-1.28, 4.994, 14.66], [1.069, 5.454, 16.127], [-3.672, 4.552, 16.139], [-0.515, 0.93, 16.139], [1.58, 2.732, 16.59], [-3.125, 1.825, 16.675], [-1.562, 6.362, 16.65], [-5.733, 2.734, 17.128], [3.668, 4.55, 17.146], [-1.035, 3.629, 17.144], [1.314, 4.097, 18.674], [-3.378, 3.188, 18.687], [-1.823, 7.721, 18.646], [0.558, 1.824, 18.671], [2.112, 6.371, 18.689], [-2.626, 5.446, 18.663], [-4.984, 5.02, 18.676], [-1.809, 1.354, 18.71], [-0.236, 5.913, 18.649], [-5.73, 2.75, 20.179], [3.66, 4.557, 20.225], [-1.026, 3.633, 20.208], [1.068, 5.47, 20.711], [-3.666, 4.547, 20.695], [-0.511, 0.914, 20.7], [1.548, 2.745, 21.271], [-3.108, 1.822, 21.293], [-1.544, 6.37, 21.09]]}}, {"contact_face": "(111)", "contact_strains_percent": [-1.7, -1.7], "area_angstrom2": 60.0, "formula": "Al27Cr41Ga28N63Nb24", "electron_barrier_eV": 1.87, "hole_barrier_eV": 2.32, "interface_energy_J_per_m2": 1.46, "rough_electron_barrier_at_the_opposite_face_eV": 1.15, "k_mesh": [4, 4, 1], "largest_force_eV_per_angstrom": 0.103, "relaxation_settled": true, "thickest_mixed_layer_angstrom": 1.0, "contact_atoms": 65, "contact_atoms_over_3.6_angstrom_from_the_semiconductors": 38, "structure_from_the_learned_potential": {"lattice_angstrom": [[6.291, 5.448, 0.0], [-7.864, 2.724, 0.0], [-5.619, -1.32, 36.097]], "species": ["Cr", "Cr", "Cr", "Cr", "Cr", "Cr", "Cr", "Cr", "Cr", "Nb", "Nb", "Nb", "Cr", "Cr", "Cr", "Nb", "Nb", "Nb", "N", "N", "N", "N", "N", "N", "N", "Cr", "Nb", "Ga", "Ga", "N", "N", "N", "N", "N", "N", "Ga", "N", "Ga", "Ga", "Ga", "Ga", "Al", "Al", "Al", "Al", "Al", "Al", "Al", "N", "N", "N", "N", "N", "N", "N", "Ga", "Ga", "Ga", "Ga", "Ga", "Ga", "Ga", "N", "N", "N", "N", "N", "N", "N", "Al", "Al", "Al", "Al", "Al", "Al", "Al", "N", "N", "N", "N", "N", "N", "N", "Ga", "Ga", "Ga", "Ga", "Ga", "Ga", "Ga", "N", "N", "N", "N", "N", "N", "N", "Al", "Al", "Al", "Al", "Al", "Al", "Al", "N", "N", "N", "N", "N", "N", "N", "Ga", "Ga", "Ga", "Ga", "Ga", "Ga", "Ga", "N", "N", "N", "N", "N", "N", "N", "Al", "Al", "Al", "Al", "Al", "Al", "N", "N", "N", "N", "N", "N", "N", "Nb", "Cr", "Nb", "Cr", "Cr", "Cr", "Nb", "Nb", "Nb", "Cr", "Cr", "Cr", "Cr", "Cr", "Cr", "Cr", "Cr", "Cr", "Nb", "Nb", "Nb", "Cr", "Cr", "Cr", "Nb", "Nb", "Nb", "Cr", "Cr", "Cr", "Cr", "Cr", "Cr", "Cr", "Cr", "Cr", "Nb", "Nb", "Nb", "Cr", "Cr", "Cr", "Nb", "Nb", "Nb"], "cartesian_positions_angstrom": [[-1.047, 2.022, -13.712], [-1.784, 6.039, -13.631], [-4.251, 5.566, -13.524], [2.099, 4.639, -13.582], [-2.666, 3.835, -13.597], [-0.973, 8.282, -13.549], [2.857, 7.002, -13.572], [0.59, 6.475, -13.55], [1.299, 2.358, -13.551], [4.555, 5.171, -12.415], [-0.253, 4.23, -12.181], [-4.979, 3.204, -11.602], [-2.343, 2.605, -11.513], [-0.754, 6.929, -11.354], [2.29, 3.135, -11.295], [-2.914, 5.236, -11.093], [0.131, 1.494, -11.142], [2.295, 5.784, -10.924], [3.407, 3.847, -9.901], [-1.954, 1.12, -10.569], [0.93, 4.127, -10.481], [0.788, 7.05, -10.366], [-3.261, 3.521, -10.118], [-6.071, 4.272, -10.081], [-1.576, 6.106, -9.661], [0.139, 5.399, -9.572], [4.998, 4.928, -9.68], [-6.203, 3.685, -8.192], [-3.17, 3.61, -8.164], [6.368, 5.472, -7.373], [3.15, 5.416, -7.21], [0.029, 5.431, -7.261], [-3.212, 5.378, -7.273], [-4.714, 2.728, -7.376], [-1.61, 2.806, -7.278], [1.638, 6.356, -7.941], [1.558, 2.695, -7.288], [0.008, 3.575, -7.955], [3.09, 3.6, -7.947], [-1.585, 0.986, -7.578], [-1.596, 6.282, -7.658], [-4.716, 2.732, -5.438], [-3.182, 5.418, -5.371], [-1.586, 2.777, -5.347], [0.028, 5.438, -5.355], [0.045, 0.008, -5.376], [1.57, 2.708, -5.384], [3.134, 5.43, -5.314], [-6.276, 3.625, -4.831], [3.134, 3.619, -4.809], [-3.164, 3.624, -4.812], [-1.579, 6.351, -4.873], [-1.554, 0.918, -4.876], [0.006, 3.63, -4.82], [1.575, 6.37, -4.826], [-6.291, 3.632, -2.846], [3.145, 3.632, -2.846], [-3.145, 3.632, -2.846], [-1.573, 6.356, -2.846], [-1.573, 0.908, -2.846], [0.0, 3.632, -2.846], [1.573, 6.356, -2.846], [-4.718, 2.724, -2.178], [-3.145, 5.448, -2.178], [-1.573, 2.724, -2.178], [0.0, 5.448, -2.178], [0.0, 0.0, -2.178], [1.573, 2.724, -2.178], [3.145, 5.448, -2.178], [-4.718, 2.724, -0.286], [-3.145, 5.448, -0.286], [-1.573, 2.724, -0.286], [0.0, 5.448, -0.286], [0.0, 0.0, -0.286], [1.573, 2.724, -0.286], [3.145, 5.448, -0.286], [-6.291, 3.632, 0.286], [3.145, 3.632, 0.286], [-3.145, 3.632, 0.286], [-1.573, 6.356, 0.286], [-1.573, 0.908, 0.286], [0.0, 3.632, 0.286], [1.573, 6.356, 0.286], [-6.291, 3.632, 2.252], [3.145, 3.632, 2.252], [-3.145, 3.632, 2.252], [-1.573, 6.356, 2.252], [-1.573, 0.908, 2.252], [0.0, 3.632, 2.252], [1.573, 6.356, 2.252], [-4.718, 2.724, 2.919], [-3.145, 5.448, 2.919], [-1.573, 2.724, 2.919], [0.0, 5.448, 2.919], [0.0, 0.0, 2.919], [1.573, 2.724, 2.919], [3.145, 5.448, 2.919], [-4.72, 2.717, 4.802], [-3.142, 5.449, 4.807], [-1.568, 2.721, 4.805], [0.001, 5.462, 4.811], [-0.004, -0.004, 4.806], [1.578, 2.725, 4.81], [3.145, 5.45, 4.814], [-6.293, 3.621, 5.39], [3.154, 3.623, 5.366], [-3.148, 3.627, 5.393], [-1.576, 6.357, 5.43], [-1.562, 0.91, 5.378], [-0.003, 3.644, 5.387], [1.566, 6.364, 5.398], [-3.158, 3.625, 7.328], [3.169, 3.69, 7.318], [-0.004, 3.667, 7.326], [-6.306, 3.608, 7.327], [-1.618, 0.865, 7.334], [1.629, 6.333, 7.372], [-1.574, 6.369, 7.399], [1.585, 2.728, 7.915], [3.15, 5.436, 8.002], [-1.568, 2.713, 7.993], [-3.167, 5.422, 8.048], [-4.722, 2.729, 8.069], [0.022, 5.474, 8.074], [-0.019, 0.03, 8.082], [1.596, 2.732, 9.711], [-1.558, 2.588, 9.806], [-3.156, 5.372, 9.899], [-4.736, 2.816, 9.911], [0.073, 5.552, 9.942], [-0.08, 0.052, 9.967], [-1.636, 6.359, 10.398], [0.085, 3.632, 10.438], [-6.359, 3.733, 10.5], [-3.02, 3.575, 10.598], [3.092, 3.152, 10.819], [-1.551, 1.004, 10.856], [1.295, 6.707, 10.951], [3.62, 4.85, 11.804], [-3.304, 2.056, 12.089], [-1.163, 3.892, 12.132], [1.472, 2.669, 12.161], [-5.984, 2.774, 12.228], [-1.627, 6.531, 12.301], [-3.889, 4.652, 12.675], [1.012, 5.697, 12.882], [-0.634, 1.106, 12.897], [2.51, 3.821, 14.29], [4.842, 4.252, 14.318], [1.728, 1.547, 14.348], [-4.535, 2.455, 14.354], [3.304, 6.086, 14.344], [-2.226, 2.886, 14.397], [0.182, 3.365, 14.394], [-0.641, 7.443, 14.427], [-1.442, 5.188, 14.428], [0.954, 5.638, 15.882], [-0.634, 1.09, 15.889], [-3.804, 4.724, 15.812], [3.565, 4.716, 16.404], [-5.878, 2.913, 16.404], [-1.165, 3.817, 16.44], [-1.699, 6.535, 16.895], [-3.257, 1.999, 16.905], [1.468, 2.913, 16.889], [4.599, 5.632, 18.448], [-4.829, 3.813, 18.416], [-0.108, 4.731, 18.422], [2.25, 5.18, 18.45], [0.675, 0.641, 18.426], [-2.484, 4.267, 18.422], [3.812, 3.366, 18.43], [0.67, 6.996, 18.425], [-0.893, 2.447, 18.433], [-1.707, 6.548, 19.937], [-3.257, 1.985, 19.97], [1.478, 2.916, 19.952], [0.942, 5.624, 20.452], [-0.646, 1.089, 20.459], [-3.776, 4.723, 20.446], [3.552, 4.714, 21.084], [-5.872, 2.917, 20.941], [-1.162, 3.817, 20.912]]}, "structure_relaxed_in_r2scan": {"lattice_angstrom": [[6.291, 5.448, 0.0], [-7.864, 2.724, 0.0], [-5.652, -1.265, 36.15]], "species": ["Cr", "Cr", "Cr", "Cr", "Cr", "Cr", "Cr", "Cr", "Cr", "Nb", "Nb", "Nb", "Cr", "Cr", "Cr", "Nb", "Nb", "Nb", "N", "N", "N", "N", "N", "N", "N", "Cr", "Nb", "Ga", "Ga", "N", "N", "N", "N", "N", "N", "Ga", "N", "Ga", "Ga", "Ga", "Ga", "Al", "Al", "Al", "Al", "Al", "Al", "Al", "N", "N", "N", "N", "N", "N", "N", "Ga", "Ga", "Ga", "Ga", "Ga", "Ga", "Ga", "N", "N", "N", "N", "N", "N", "N", "Al", "Al", "Al", "Al", "Al", "Al", "Al", "N", "N", "N", "N", "N", "N", "N", "Ga", "Ga", "Ga", "Ga", "Ga", "Ga", "Ga", "N", "N", "N", "N", "N", "N", "N", "Al", "Al", "Al", "Al", "Al", "Al", "Al", "N", "N", "N", "N", "N", "N", "N", "Ga", "Ga", "Ga", "Ga", "Ga", "Ga", "Ga", "N", "N", "N", "N", "N", "N", "N", "Al", "Al", "Al", "Al", "Al", "Al", "N", "N", "N", "N", "N", "N", "N", "Nb", "Cr", "Nb", "Cr", "Cr", "Cr", "Nb", "Nb", "Nb", "Cr", "Cr", "Cr", "Cr", "Cr", "Cr", "Cr", "Cr", "Cr", "Nb", "Nb", "Nb", "Cr", "Cr", "Cr", "Nb", "Nb", "Nb", "Cr", "Cr", "Cr", "Cr", "Cr", "Cr", "Cr", "Cr", "Cr", "Nb", "Nb", "Nb", "Cr", "Cr", "Cr", "Nb", "Nb", "Nb"], "cartesian_positions_angstrom": [[-1.008, 1.954, -13.802], [-1.777, 5.995, -13.719], [-4.207, 5.522, -13.599], [2.122, 4.593, -13.684], [-2.635, 3.744, -13.665], [-0.968, 8.233, -13.664], [2.872, 6.93, -13.704], [0.58, 6.438, -13.62], [1.336, 2.305, -13.634], [4.552, 5.126, -12.535], [-0.225, 4.188, -12.304], [-4.955, 3.151, -11.586], [-2.356, 2.574, -11.631], [-0.774, 6.895, -11.464], [2.366, 3.106, -11.414], [-2.866, 5.191, -11.14], [0.156, 1.485, -11.209], [2.331, 5.715, -10.993], [3.4, 3.84, -9.936], [-1.917, 1.068, -10.732], [0.956, 4.069, -10.62], [0.786, 6.983, -10.454], [-3.262, 3.481, -10.156], [-6.064, 4.212, -10.118], [-1.58, 6.064, -9.73], [0.138, 5.298, -9.741], [5.006, 4.918, -9.731], [-6.223, 3.698, -8.183], [-3.161, 3.597, -8.174], [6.358, 5.458, -7.362], [3.157, 5.429, -7.196], [0.035, 5.466, -7.188], [-3.201, 5.382, -7.299], [-4.718, 2.716, -7.404], [-1.613, 2.818, -7.25], [1.615, 6.307, -7.974], [1.565, 2.708, -7.293], [-0.002, 3.629, -7.971], [3.1, 3.631, -7.958], [-1.594, 1.02, -7.747], [-1.566, 6.27, -7.72], [-4.72, 2.73, -5.463], [-3.178, 5.421, -5.393], [-1.587, 2.765, -5.36], [0.022, 5.45, -5.329], [0.029, 0.012, -5.408], [1.569, 2.716, -5.399], [3.145, 5.443, -5.329], [-6.28, 3.628, -4.828], [3.136, 3.624, -4.801], [-3.168, 3.627, -4.804], [-1.59, 6.357, -4.836], [-1.552, 0.921, -4.83], [0.005, 3.631, -4.797], [1.583, 6.377, -4.799], [-6.291, 3.632, -2.846], [3.145, 3.632, -2.846], [-3.145, 3.632, -2.846], [-1.573, 6.356, -2.846], [-1.573, 0.908, -2.846], [0.0, 3.632, -2.846], [1.573, 6.356, -2.846], [-4.718, 2.724, -2.178], [-3.145, 5.448, -2.178], [-1.573, 2.724, -2.178], [0.0, 5.448, -2.178], [0.0, 0.0, -2.178], [1.573, 2.724, -2.178], [3.145, 5.448, -2.178], [-4.718, 2.724, -0.286], [-3.145, 5.448, -0.286], [-1.573, 2.724, -0.286], [0.0, 5.448, -0.286], [0.0, 0.0, -0.286], [1.573, 2.724, -0.286], [3.145, 5.448, -0.286], [-6.291, 3.632, 0.286], [3.145, 3.632, 0.286], [-3.145, 3.632, 0.286], [-1.573, 6.356, 0.286], [-1.573, 0.908, 0.286], [0.0, 3.632, 0.286], [1.573, 6.356, 0.286], [-6.291, 3.632, 2.252], [3.145, 3.632, 2.252], [-3.145, 3.632, 2.252], [-1.573, 6.356, 2.252], [-1.573, 0.908, 2.252], [0.0, 3.632, 2.252], [1.573, 6.356, 2.252], [-4.718, 2.724, 2.919], [-3.145, 5.448, 2.919], [-1.573, 2.724, 2.919], [0.0, 5.448, 2.919], [0.0, 0.0, 2.919], [1.573, 2.724, 2.919], [3.145, 5.448, 2.919], [-4.72, 2.717, 4.809], [-3.141, 5.447, 4.814], [-1.567, 2.719, 4.812], [0.0, 5.46, 4.818], [-0.002, -0.006, 4.814], [1.576, 2.723, 4.817], [3.146, 5.449, 4.824], [-6.292, 3.622, 5.388], [3.154, 3.62, 5.354], [-3.145, 3.626, 5.386], [-1.575, 6.356, 5.424], [-1.559, 0.91, 5.37], [-0.002, 3.644, 5.386], [1.566, 6.365, 5.384], [-3.153, 3.62, 7.334], [3.173, 3.68, 7.318], [0.001, 3.666, 7.338], [-6.305, 3.604, 7.34], [-1.61, 0.864, 7.342], [1.627, 6.333, 7.37], [-1.571, 6.368, 7.411], [1.592, 2.727, 7.905], [3.151, 5.432, 7.964], [-1.566, 2.708, 7.98], [-3.164, 5.42, 8.025], [-4.717, 2.722, 8.05], [0.03, 5.473, 8.056], [-0.018, 0.026, 8.073], [1.591, 2.734, 9.716], [-1.546, 2.597, 9.817], [-3.135, 5.379, 9.898], [-4.725, 2.827, 9.914], [0.062, 5.555, 9.954], [-0.066, 0.022, 9.991], [-1.621, 6.335, 10.37], [0.076, 3.629, 10.402], [-6.352, 3.733, 10.47], [-3.027, 3.579, 10.566], [3.099, 3.141, 10.818], [-1.559, 0.998, 10.836], [1.283, 6.732, 10.968], [3.619, 4.846, 11.792], [-3.335, 2.083, 12.091], [-1.16, 3.963, 12.108], [1.429, 2.64, 12.125], [-6.011, 2.784, 12.204], [-1.679, 6.577, 12.345], [-3.896, 4.651, 12.65], [1.01, 5.731, 12.867], [-0.691, 1.115, 12.876], [2.506, 3.822, 14.268], [4.838, 4.259, 14.327], [1.686, 1.575, 14.298], [-4.54, 2.462, 14.338], [3.301, 6.085, 14.317], [-2.26, 2.873, 14.344], [0.158, 3.366, 14.341], [-0.644, 7.464, 14.405], [-1.444, 5.194, 14.41], [0.953, 5.624, 15.873], [-0.65, 1.091, 15.882], [-3.81, 4.722, 15.779], [3.564, 4.717, 16.375], [-5.884, 2.916, 16.364], [-1.172, 3.815, 16.373], [-1.711, 6.535, 16.863], [-3.264, 1.993, 16.88], [1.472, 2.915, 16.84], [4.596, 5.637, 18.431], [-4.831, 3.807, 18.384], [-0.12, 4.73, 18.381], [2.244, 5.173, 18.426], [0.668, 0.647, 18.394], [-2.491, 4.26, 18.366], [3.807, 3.362, 18.402], [0.658, 6.99, 18.394], [-0.892, 2.454, 18.387], [-1.734, 6.55, 19.909], [-3.265, 1.973, 19.959], [1.483, 2.924, 19.925], [0.924, 5.638, 20.423], [-0.64, 1.087, 20.436], [-3.787, 4.732, 20.411], [3.54, 4.722, 21.109], [-5.873, 2.922, 20.891], [-1.174, 3.812, 20.82]]}}], "notes_on_the_results": {"notes": ["in cells 1 and 2 the two interfaces together hold much more N than the semiconductor's formula gives, as the search could add and remove atoms; a real contact with less N to draw on could have another barrier", "in 1 of its 2 cells the two crystals have mixed, so the interface isn't abrupt: the barrier there is that of the mixed layer found, and not of the contact's own crystal and face, and the interface energy includes the heat of that reaction, as far as this thin cell and short search let it go", "the search could add or remove atoms at the chemical potentials given, as if from a reservoir, and the interface energy includes what that gained; had the two crystals been their only source, with pure elements left over or the alloy's proportions shifted, the same cells would give 1.95 J/m², or less if those elements reacted in turn"]}, "run_times": ["structure search with the learned potential PET-MAD, 2 runs (182 to 183 atoms): 777 to 852 s each on 16 vCPUs (AMD EPYC).", "r²SCAN relaxation in our DFT code, 2 runs (182 to 183 atoms): 334 to 361 s each on 16 vCPUs (AMD EPYC, Intel Xeon).", "r²SCAN single point in our DFT code (182 atoms): 1,323 s on 16 vCPUs (AMD EPYC).", "r²SCAN single point in our DFT code (183 atoms): 285 s on 16 vCPUs (AMD EPYC)."]}